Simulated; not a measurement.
{"property": "hyperfine couplings of a paramagnetic defect, as ESR and ENDOR would see them", "host": "Hf₀.₅Zr₀.₅O₂ in hafnia's polar orthorhombic form, with Hf and Zr in alternate (001) planes", "formula": "HfZrO4", "defect": "Ta on a site of Hf next to Y on a site of Hf", "symbol": "Ta_Hf–Y_Hf", "charge": 1, "spin_S": "1/2", "method": "Every coupling is calculated by DFT, and not measured, in the plane-wave PAW program VASP 6.6.1 (a patched build), with the tensors as in Szász, Hornos, Marsman and Gali (Phys. Rev. B 88, 075202). Each is under its method's name: the screened hybrid HSE06; DD-PBE0, an unscreened hybrid with a share of 1/ε∞ = 0.205 of exact exchange (with ε∞ from r²SCAN in our DFT code); the meta-GGA r²SCAN; or the GGA PBEsol. With less exact exchange a trapped carrier tends to spread further. The cell has 144 sites, on r²SCAN's lattice from our DFT code, with the Γ point alone, a cutoff of 400 eV and the PAW files Hf_sv, O, Ta_sv_GW, Y_sv and Zr_sv_GW. The starting structure and the spin came from an earlier search over sites, shapes and spins, in r²SCAN and HSE06 in our DFT code. HSE06 relaxed it at that spin, aiming at forces under 0.05 eV/Å. Each method was then made self-consistent at that one structure and spin, from HSE06's orbitals. The contact term includes VASP's perturbative term for the core's polarisation at O, which VASP finds with a GGA's potential in every method. It leaves out the frozen core's polarisation at Hf, Ta, Y and Zr. No quadrupole coupling is given for Ta and Hf, as the field gradient there depends too much on the PAW file or on spin–orbit coupling. The calculation is scalar-relativistic, with no spin–orbit coupling, and so has no g shift and no orbital term. It has no vibrations either. Nuclear spins, moments and abundances are from EasySpin's table, after Stone (IAEA INDC(NDS)-0658 and 0650).", "lab_check": "For nuclei other than transition-metal guests' own, the method passed its check against 73 measured couplings of 45 centres: HSE06's median error in a coupling's size was 7%, with 65 within 30%. DD-PBE0's was 7%, r²SCAN's 10% and PBEsol's 19%. HSE06's median error in 16 measured quadrupole couplings' sizes was 8%, and 58 of 71 centres had the point group of their source's model. Signs weren't checked, and many of the measured values were read from abstracts or from others' tables. Another 8 measured centres have no finished calculation.", "known_error": "In tests in HSE06 on a few centres, the largest coupling of the atom with the most spin changed by up to 7% in a cell twice as large (5 centres, in SiC, AlN, Si₃N₄ and HfO₂), by up to 3% with a higher cutoff and finer grids (9 centres), and by under 1% when relaxed further (10). In the first two of those tests, weaker couplings changed by up to 11% and 6%. All of those were at the Γ point. For five more centres in smaller cells of InGaZnO₄, In₂O₃ and ZnO, three of them at a mean-value point, the higher cutoff and finer grids changed none by over 4%. In narrower gaps the spin reaches further, and the errors are larger: for Se⁺ in Si, in PBEsol, 512 sites on a mesh changed the nearest Si's coupling by about 20%, and a weaker one by over a factor of two. Each PAW file was tested on a few small radicals or free ions, against all-electron X2C in PySCF in the same functional, with the coupling's operator by our own code. Each isotope below has VASP's error in a for the worst test with s-like spin, and for the worst with pure p or d spin, whose a comes from polarisation alone, where there was such a test. Those errors are percentages of the all-electron HSE06 value, and a positive one lies on the side away from zero. With p or d spin, much of r²SCAN's and PBEsol's difference from HSE06 in a is this error in the core's treatment, so b and the atoms' spins compare the functionals more fairly. The field gradients weren't tested in that way. Quadrupole couplings of B, Zn, Ga, Ge and In may be somewhat off. Searching 61 defects again, with three times the random moves, found a lower state at 7 of their 183 stable charges (4%).", "definitions": "Couplings are for H = S·A·I, with the state's whole spin S, and include the sign of the isotope's magnetic moment. The isotropic part a is the contact term. The axial part b is half of the dipolar principal value of largest size, so an axial tensor has a + 2b along its axis and a − b across it. At g = 2, 28.0 MHz splits a line by 1 mT. Vzz is the electric field gradient's principal value of largest size, and η is |Vxx − Vyy|/|Vzz|. In the methods other than HSE06, b and Vzz are from the principal values whose axes lie nearest to HSE06's. An atom's spin is the net spin, in electrons, of all the space that is nearer to it than to any other atom, so a vacancy's is shared among its neighbours. The parts by angular momentum are those within its PAW sphere, which misses much of a diffuse orbital and can take in some of a neighbour's. Places are in Å from the defect's middle. They and the axes are in the Cartesian frame of the primitive cell below. A small v is a vacancy.", "notes": ["The search met a lower state, at this charge or another, in which the host had rearranged further or another defect had formed. That state wasn't taken as a start.", "No a is given in r²SCAN for Ta. In the other methods it may be well off too, through the PAW file. ", "A small a of Zr is rough, and wasn't used in finding the point group. The couplings were calculated with VASP's fine grid doubled. "], "structure_in_HSE06": {"in_words": "One Ta lies on a 7-fold site of Hf, with 7 O at 1.93 to 2.20 Å. One Y lies on a 7-fold site of Hf, with 7 O at 2.15 to 2.42 Å. Those two atoms are 3.54 Å apart.", "atoms_as_element_x_y_z_spin": ["Ta 1.33 -1.17 -0.02 0.00", "Y -1.33 1.17 0.02 0.00", "O 0.48 -2.79 -0.64 0.00", "O 0.05 -0.27 1.26 0.00", "O 2.36 0.13 -1.23 0.00", "O 3.03 -2.16 -0.67 0.00", "O 1.82 -2.19 1.72 0.00", "O -0.12 -0.29 -1.29 0.00", "O -2.21 2.97 -0.78 0.01", "O 2.58 0.13 1.24 0.00", "O -2.73 0.09 1.32 0.00", "O -0.73 2.19 1.94 0.00", "O -2.94 0.11 -1.30 0.00", "O 0.68 2.25 -0.79 0.38", "O 2.96 2.77 -0.74 0.57"]}, "spin_on_all_atoms_by_element": {"HSE06": {"Hf": -0.03, "O": 1.04, "Ta": 0.0, "Y": 0.0, "Zr": -0.01}, "DD-PBE0": {"Hf": -0.03, "O": 1.04, "Ta": 0.0, "Y": 0.0, "Zr": -0.01}, "r²SCAN": {"Hf": -0.03, "O": 1.04, "Ta": 0.0, "Y": 0.0, "Zr": -0.02}, "PBEsol": {"Hf": -0.02, "O": 1.03, "Ta": 0.0, "Y": 0.0, "Zr": -0.01}}, "isotopes": {"⁸⁹Y": {"I": "1/2", "γ/2π_MHz/T": -2.095, "natural_abundance_percent": 100.0, "tests_on_radicals": {"with pure d spin": "none", "with s-like spin": {"all_electron_a_in_HSE06_MHz": -782, "VASP's_error_percent": {"HSE06": 3, "r²SCAN": 4, "PBEsol": 3}}, "VASP's_error_in_b_in_HSE06_percent": 8}}, "¹⁸¹Ta": {"I": "7/2", "γ/2π_MHz/T": 5.163, "Q_barn": 3.17, "natural_abundance_percent": 99.988, "tests_on_radicals": {"with pure d spin": {"all_electron_a_in_HSE06_MHz": -978, "VASP's_error_percent": {"HSE06": 28, "r²SCAN": 41, "PBEsol": 19}}}}, "¹⁷O": {"I": "5/2", "γ/2π_MHz/T": -5.774, "Q_barn": -0.0256, "natural_abundance_percent": 0.038, "tests_on_radicals": {"with s-like spin": {"all_electron_a_in_HSE06_MHz": -275, "VASP's_error_percent": {"HSE06": 3, "r²SCAN": 15, "PBEsol": 6}}, "with pure p spin": {"all_electron_a_in_HSE06_MHz": -58.8, "VASP's_error_percent": {"HSE06": 5, "r²SCAN": 69, "PBEsol": 19}}, "VASP's_error_in_b_in_HSE06_percent": 2}}, "¹⁷⁷Hf": {"I": "7/2", "γ/2π_MHz/T": 1.728, "Q_barn": 3.37, "natural_abundance_percent": 18.6, "tests_on_radicals": {"with pure d spin": "none", "with s-like spin": {"all_electron_a_in_HSE06_MHz": 511, "VASP's_error_percent": {"HSE06": 10, "r²SCAN": 10, "PBEsol": 12}}, "VASP's_error_in_b_in_HSE06_percent": -7}}, "⁹¹Zr": {"I": "5/2", "γ/2π_MHz/T": -3.975, "Q_barn": -0.176, "natural_abundance_percent": 11.22, "tests_on_radicals": {"with pure d spin": {"all_electron_a_in_HSE06_MHz": 241, "VASP's_error_percent": {"HSE06": 16, "r²SCAN": 58}}, "with s-like spin": {"all_electron_a_in_HSE06_MHz": -255, "VASP's_error_percent": {"HSE06": -12, "r²SCAN": -9, "PBEsol": -10}}, "VASP's_error_in_b_in_HSE06_percent": 0}}}, "about_the_shells": "No symmetry was imposed on the runs. The approximate point group has those of the crystal's operations that keep the nearby atoms within 0.07 Å (0.2 Å in a flexible network, if its bonds match), and the main spins and their couplings within 15%, in HSE06 or on a mesh if one was run. Spins and tensors are averaged over it, since the supercell and its k-point often have less symmetry than the defect. Where they split like nuclei by more than that, the group found is too low. A shell is the nuclei of one element that lie about as far from the defect's middle and whose principal values match within about 5% of the largest, by symmetry or by chance. Its values are their mean, and its place, neighbours and axis are those of one of them. Only the defect's own atoms, those with the most spin and the most strongly coupled are given, and none that lies nearly as close to the defect's image in the next cell. The values are for one frozen structure, whose spin can be gathered on fewer atoms than ESR finds. A real centre that hops or tunnels between like distortions shows their average, and one on another of the host's sites may differ.", "approximate_point_group": "C1", "shells": [{"nucleus": "⁸⁹Y", "count": 1, "role": "the defect's own", "place_Å": "-1.33 1.17 0.02", "from_the_nearest_atom_with_the_most_spin_Å": 4.64, "neighbours": "7 O at 2.15 to 2.42 Å", "spin_on_each_atom": {"HSE06": 0.004, "DD-PBE0": 0.004, "r²SCAN": 0.003, "PBEsol": 0.004}, "spin_in_its_sphere_in_HSE06": {"p": 0.006, "d": 0.001, "f": 0.002}, "isotropic_a_MHz": {"HSE06": -2.94, "DD-PBE0": -2.83, "r²SCAN": -2.54, "PBEsol": -1.4}, "axial_b_MHz": {"HSE06": -1.64, "DD-PBE0": -1.66, "r²SCAN": -1.74, "PBEsol": -1.64}, "principal_values_in_HSE06_MHz": [-6.21, -1.31, -1.28], "axis_of_b_in_HSE06": "0.78 0.47 -0.42"}, {"nucleus": "¹⁸¹Ta", "count": 1, "role": "the defect's own", "place_Å": "1.33 -1.17 -0.02", "from_the_nearest_atom_with_the_most_spin_Å": 4.32, "neighbours": "7 O at 1.93 to 2.20 Å", "spin_on_each_atom": {"HSE06": -0.001, "DD-PBE0": -0.001, "r²SCAN": -0.001, "PBEsol": 0.0}, "spin_in_its_sphere_in_HSE06": {"d": -0.001}, "isotropic_a_MHz": {"HSE06": 0.4, "DD-PBE0": 0.43, "PBEsol": -0.68}, "axial_b_MHz": {"HSE06": 0.36, "DD-PBE0": 0.38, "r²SCAN": 0.43, "PBEsol": 0.48}, "principal_values_in_HSE06_MHz": [1.11, 0.14, -0.06], "axis_of_b_in_HSE06": "0.20 0.73 -0.65"}, {"nucleus": "¹⁷O", "count": 1, "role": "the one with the most spin in HSE06", "place_Å": "2.96 2.77 -0.74", "neighbours": "2 Hf at 2.12 to 2.21 Å, 1 Zr at 2.28 Å and 1 O at 2.33 Å", "spin_on_each_atom": {"HSE06": 0.566, "DD-PBE0": 0.549, "r²SCAN": 0.506, "PBEsol": 0.433}, "spin_in_its_sphere_in_HSE06": {"s": 0.011, "p": 0.478}, "isotropic_a_MHz": {"HSE06": -55.1, "DD-PBE0": -49.6, "r²SCAN": -76.8, "PBEsol": -28.9}, "core's_part_of_a_in_HSE06_MHz": 77.0, "axial_b_MHz": {"HSE06": -89.5, "DD-PBE0": -86.9, "r²SCAN": -80.2, "PBEsol": -66.4}, "principal_values_in_HSE06_MHz": [-234, 35.1, 33.6], "axis_of_b_in_HSE06": "0.87 0.44 0.21", "quadrupole_coupling_eQVzz/h_MHz": {"HSE06": -9.0, "DD-PBE0": -8.66, "r²SCAN": -7.69, "PBEsol": -6.05}, "η_in_HSE06": 0.04}, {"nucleus": "¹⁷O", "count": 1, "place_Å": "0.68 2.25 -0.79", "from_the_nearest_atom_with_the_most_spin_Å": 2.33, "neighbours": "1 Hf at 2.03 Å, 1 Zr at 2.14 Å, 1 O at 2.33 Å and 1 Y at 2.42 Å", "spin_on_each_atom": {"HSE06": 0.38, "DD-PBE0": 0.381, "r²SCAN": 0.368, "PBEsol": 0.338}, "spin_in_its_sphere_in_HSE06": {"s": 0.008, "p": 0.325}, "isotropic_a_MHz": {"HSE06": -43.3, "DD-PBE0": -39.4, "r²SCAN": -58.0, "PBEsol": -25.2}, "core's_part_of_a_in_HSE06_MHz": 52.5, "axial_b_MHz": {"HSE06": -61.0, "DD-PBE0": -61.0, "r²SCAN": -58.5, "PBEsol": -51.6}, "principal_values_in_HSE06_MHz": [-165, 18.3, 17.2], "axis_of_b_in_HSE06": "1.00 -0.06 0.07", "quadrupole_coupling_eQVzz/h_MHz": {"HSE06": -6.26, "DD-PBE0": -6.26, "r²SCAN": -5.79, "PBEsol": -5.06}, "η_in_HSE06": 0.45}, {"nucleus": "¹⁷⁷Hf", "count": 1, "place_Å": "1.31 3.99 0.05", "from_the_nearest_atom_with_the_most_spin_Å": 2.21, "neighbours": "7 O at 2.03 to 2.22 Å", "spin_on_each_atom": {"HSE06": -0.018, "DD-PBE0": -0.017, "r²SCAN": -0.015, "PBEsol": -0.011}, "spin_in_its_sphere_in_HSE06": {"s": -0.001, "p": -0.001, "d": -0.017}, "isotropic_a_MHz": {"HSE06": -22.4, "DD-PBE0": -21.3, "r²SCAN": -20.6, "PBEsol": -16.3}, "axial_b_MHz": {"HSE06": -0.74, "DD-PBE0": -0.68, "r²SCAN": -0.6, "PBEsol": -0.36}, "principal_values_in_HSE06_MHz": [-23.9, -22.4, -21.0]}, {"nucleus": "¹⁷O", "count": 1, "place_Å": "5.61 2.21 -0.74", "from_the_nearest_atom_with_the_most_spin_Å": 2.71, "neighbours": "2 Hf at 2.06 to 2.11 Å and 1 Zr at 2.18 Å", "spin_on_each_atom": {"HSE06": 0.041, "DD-PBE0": 0.045, "r²SCAN": 0.062, "PBEsol": 0.076}, "spin_in_its_sphere_in_HSE06": {"s": 0.001, "p": 0.037}, "isotropic_a_MHz": {"HSE06": -6.39, "DD-PBE0": -6.08, "r²SCAN": -9.94, "PBEsol": -4.89}, "core's_part_of_a_in_HSE06_MHz": 6.15, "axial_b_MHz": {"HSE06": -7.33, "DD-PBE0": -7.85, "r²SCAN": -10.4, "PBEsol": -12.0}, "principal_values_in_HSE06_MHz": [-21.1, 1.05, 0.84], "axis_of_b_in_HSE06": "0.88 -0.45 0.14", "quadrupole_coupling_eQVzz/h_MHz": {"HSE06": 0.93, "DD-PBE0": 0.86, "r²SCAN": 0.74, "PBEsol": 0.77}, "η_in_HSE06": 0.71}, {"nucleus": "¹⁷⁷Hf", "count": 1, "place_Å": "4.00 1.09 0.03", "from_the_nearest_atom_with_the_most_spin_Å": 2.12, "neighbours": "7 O at 2.09 to 2.28 Å", "spin_on_each_atom": {"HSE06": -0.008, "DD-PBE0": -0.008, "r²SCAN": -0.009, "PBEsol": -0.007}, "spin_in_its_sphere_in_HSE06": {"p": -0.001, "d": -0.008}, "isotropic_a_MHz": {"HSE06": -16.5, "DD-PBE0": -15.8, "r²SCAN": -16.6, "PBEsol": -13.4}, "axial_b_MHz": {"HSE06": -0.51, "DD-PBE0": -0.47, "r²SCAN": -0.45, "PBEsol": -0.34}, "principal_values_in_HSE06_MHz": [-17.5, -16.2, -15.8], "axis_of_b_in_HSE06": "-0.62 0.65 -0.43"}, {"nucleus": "⁹¹Zr", "count": 1, "place_Å": "1.03 1.16 -2.60", "from_the_nearest_atom_with_the_most_spin_Å": 3.13, "neighbours": "7 O at 2.04 to 2.26 Å", "spin_on_each_atom": {"HSE06": -0.008, "DD-PBE0": -0.007, "r²SCAN": -0.007, "PBEsol": -0.006}, "spin_in_its_sphere_in_HSE06": {"s": -0.001, "d": -0.005}, "isotropic_a_MHz": {"HSE06": 4.82, "DD-PBE0": 4.41, "r²SCAN": 4.31, "PBEsol": 4.08}, "axial_b_MHz": {"HSE06": -0.29, "DD-PBE0": -0.31, "r²SCAN": -0.34, "PBEsol": -0.34}, "principal_values_in_HSE06_MHz": [5.36, 4.87, 4.23], "quadrupole_coupling_eQVzz/h_MHz": {"HSE06": 21.6, "DD-PBE0": 21.6, "r²SCAN": 21.3, "PBEsol": 21.2}, "η_in_HSE06": 0.39}], "agreement_between_methods": {"about": "Each is against HSE06. The overlap is 1 − Σ|s − s′|/Σ(|s| + |s′|) over all atoms, and is 1 where their spins are the same. The counts and the mean are over the shells above that have a principal value of 5 MHz or more in HSE06, and the mean is of the changes' sizes, in the principal value whose axis lies nearest to that of HSE06's largest. DD-PBE0 has nearly HSE06's share of exact exchange in this host, so their agreement is little test.", "DD-PBE0": {"overlap_of_the_atoms'_spins": 0.98, "shells_with_the_same_sign_of_a": "7 of 7", "same_strongest_shell": true, "mean_change_in_the_largest_principal_value_percent": 4}, "r²SCAN": {"overlap_of_the_atoms'_spins": 0.93, "shells_with_the_same_sign_of_a": "7 of 7", "same_strongest_shell": true, "mean_change_in_the_largest_principal_value_percent": 11}, "PBEsol": {"overlap_of_the_atoms'_spins": 0.84, "shells_with_the_same_sign_of_a": "7 of 7", "same_strongest_shell": true, "mean_change_in_the_largest_principal_value_percent": 25}}, "host_crystal": {"space_group": "Pc", "primitive_cell_Å": ["0.0000 5.0511 0.0000", "-0.0077 0.0000 5.0781", "5.2654 0.0000 -0.0080"], "supercell_matrix": [[-2, 1, -1], [1, -2, -1], [-1, -2, 1]], "nearest_image_Å": 12.5}, "run_times": ["a rough start in PBEsol or PBEsol+U, an HSE06 relaxation, and the couplings in HSE06 and then in the three other methods, in VASP (144 atoms): 12,775 s on 16 vCPUs (AMD EPYC)."]}